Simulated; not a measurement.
{"formula": "ZrMoN2", "space_group": "Pnma", "property": "relaxed structure and formation energy", "method": {"name": "r²SCAN", "program": "dft", "known_error": "On compounds other than oxides and halides in our tests, it missed measured formation enthalpies by 0.06 eV per atom and volumes by 1.6% on average. Its competing phases and elements may have used any of our builds. Put on one zero, their energies agreed within 0.13 meV per atom in nine of ten, but about one magnetic run in fifty ended in another state."}, "notes": ["A learned potential took the relaxation's first steps, and DFT finished it. No distortion of lower symmetry was looked for, except any that an order of spins or orbitals brings, so the crystal may be unstable against one.", "The hull is built from a list of measured and predicted phases of these elements, in the same method. Most of those were relaxed by a learned potential and then loosely by DFT, which in a few left the potential's cell as it was.", "In our tests the cohesive energies of 22 transition metals missed by 0.4 eV per atom on average, and a compound carries its elements' errors in proportion.", "The states at the Fermi level are averaged over about 0.1 eV.", "A label such as N1 counts that element's sites, in the structure's order.", "The formation energy is relative to ω-Zr (lower in r²SCAN than its usual form), bcc Mo and N₂ molecules.", "Our list of phases has no other structure of this formula, so none was compared."], "structure": {"cell": {"a": 5.521, "b": 3.051, "c": 10.464}, "sites": [["Zr", "4c", 0.088, 0.25, 0.1522], ["Mo", "4c", 0.4293, 0.25, 0.9072], ["N", "4c", 0.1602, 0.25, 0.7548], ["N", "4c", 0.277, 0.25, 0.5]], "relaxed_in": "r²SCAN", "before_relaxation": {"source": "a calculated one from the Alexandria database", "space_group": "Pnma", "cell": {"a": 5.538, "b": 3.073, "c": 10.586}, "sites": [["Zr", "4c", 0.0871, 0.25, 0.1512], ["Mo", "4c", 0.4293, 0.25, 0.9057], ["N", "4c", 0.162, 0.25, 0.7537], ["N", "4c", 0.2749, 0.25, 0.4993]]}}, "values": {"formation_energy_eV_per_atom": -1.283, "energy_above_hull_meV_per_atom": 0, "cohesive_energy_eV_per_atom": 6.51, "band_gap_eV": 0.0, "states_at_fermi_level_per_eV_per_atom": 0.29, "unenhanced_sommerfeld_coefficient_mJ_per_K2_per_mol_of_atoms": 0.69, "density_g_per_cm3": 8.11, "volume_Å3_per_atom": 11.02, "magnetic_order": "none", "dimensions_of_bonding": 3, "is_polar": false, "nearest_neighbours_Å": {"Mo–N": 2.12, "Zr–N": 2.27}, "neighbours": {"Zr": "7 N (2 at 2.27, 4 at 2.33 and 1 at 2.34 Å), 6 Zr (2 at 3.05, 2 at 3.44 and 2 at 3.66 Å) and 7 Mo at 3.07 to 3.30 Å", "Mo": "5 N at 2.12 to 2.18 Å, 4 Mo (2 at 2.59 and 2 at 3.05 Å) and 7 Zr at 3.07 to 3.30 Å", "N1": "2 Mo at 2.12 and 2.18 Å and 4 Zr (2 at 2.27 and 2 at 2.33 Å)", "N2": "3 Mo (2 at 2.14 and 1 at 2.15 Å) and 3 Zr (2 at 2.33 and 1 at 2.34 Å)"}, "lowest_mixture_of_other_formulas": [{"formula": "ZrN", "space_group": "P6_3/mmc", "share_of_atoms": 0.5, "formation_energy_eV_per_atom": -1.953, "structure_is_from": "our own calculations"}, {"formula": "Mo5N6", "space_group": "P6_3/mcm", "share_of_atoms": 0.458, "formation_energy_eV_per_atom": -0.595, "structure_is_by_analogy": true}, {"formula": "Mo", "share_of_atoms": 0.042}], "energy_above_that_mixture_meV_per_atom": -34}, "notes_on_the_results": {"notes": ["Through its 7 N, Zr shares faces with 2 Zr, edges with 4 Zr and 7 Mo, and corners with 4 Zr and 3 Mo. Through its 5 N, Mo shares edges with 7 Zr and 2 Mo, and corners with 3 Zr and 4 Mo (Mo–N–Mo 91 to 174°).", "The ZrN in the mixture lies 16 meV per atom below a measured form, which is in space group Fm-3m (COD 1538058).", "The relaxed crystal is itself among the listed phases, one from Alexandria.", "No lower state came from starting with parallel or opposed spins.", "Its electrons could fill whole bands, but these overlap the next by at least 0.80 eV."]}, "run_times": {"relaxation_and_ground_state": ["The learned potential PET-MAD, first guess at the structure, which DFT may not use (16 atoms): 16 s on 4 vCPUs (AMD EPYC).", "r²SCAN single point, 9 runs (16 atoms): from 8 s (216 k-points, light settings) to 40 s (180 k-points, spin-polarised, light settings) on 4 vCPUs, summing to 3.1 min.", "r²SCAN single point, 3 runs: from 6 s (16 atoms, 504 k-points) to 14 s (32 atoms, 108 k-points, spin-polarised, light settings) on 16 vCPUs (AMD EPYC), summing to 28 s.", "r²SCAN single point (32 atoms, 96 k-points, spin-polarised, light settings): 3 s on one H100 GPU.", "r²SCAN relaxation (16 atoms, 216 k-points, 8 steps): 51 s on 4 vCPUs (Intel Xeon).", "r²SCAN single point with band energies (16 atoms, 264 k-points, bands at 233 k-points): 40 s on 4 vCPUs (Intel Xeon 6975P-C).", "Together these used 27 vCPU-minutes and 3 s of an H100."]}}